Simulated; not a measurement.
{"material": "amorphous Hf₃₉Al₃₆Ti₂₅ oxide", "nominal_atomic_percent": {"Al": 12.77, "Hf": 13.83, "O": 64.54, "Ti": 8.87}, "how_its_cells_were_made": "The learned potential PET-MAD-S 1.6 cooled 6 melts of about 102 atoms (starting temperature 3800 to 4400 K) at 84 to 96 K/ps, with its pressure corrected to DFT's, to 45% of their starting temperature, and then to 300 K in a few ps. VASP, in r²SCAN+rVV10 without spin, then relaxed each glass's atoms and volume at 0 K. Springs kept the hot anions from pairing. So fast a quench leaves more disorder than a real glass has, and the composition may really crystallise or unmix.", "cell": "Number 6 of 6. One cell's values scatter about the glass's.", "atoms_in_the_cell": {"Al": 14, "Hf": 14, "O": 67, "Ti": 9}, "structure": {"method": "A learned potential's quench, last relaxed in r²SCAN+rVV10 by our DFT code.", "cubic_cell_side_angstrom": 10.564, "positions_angstrom": {"Al": [[5.09, 5.64, 6.58], [2.61, 0.59, 7.33], [6.01, 2.06, 3.9], [7.38, 1.56, 10.24], [3.17, 3.06, 5.14], [2.69, 4.76, 7.85], [6.04, 2.54, 6.74], [8.2, 0.47, 2.43], [8.56, 2.3, 5.11], [0.6, 2.87, 6.39], [4.24, 5.42, 9.86], [1.23, 4.53, 3.43], [9.52, 5.08, 1.85], [1.83, 4.62, 0.55]], "Hf": [[7.63, 4.34, 10.23], [6.61, 5.08, 3.34], [9.36, 8.67, 0.08], [8.15, 5.09, 6.17], [0.66, 1.88, 2.89], [0.29, 1.71, 9.71], [8.71, 0.21, 7.69], [7.26, 7.17, 8.62], [5.72, 8.56, 5.61], [0.94, 7.45, 2.85], [3.33, 7.97, 8.45], [4.15, 2.06, 9.6], [10.55, 5.33, 8.94], [3.24, 6.34, 4.62]], "O": [[1.4, 10.51, 3.51], [6.2, 2.86, 10.02], [3.09, 1.9, 3.62], [2.32, 1.27, 8.97], [7.02, 8.57, 4.17], [4.06, 1.88, 1.03], [1.02, 4.28, 7.48], [1.63, 10.16, 6.23], [5.57, 8.32, 8.76], [4.99, 2.42, 5.31], [5.09, 1.52, 7.85], [4.25, 9.76, 4.93], [5.71, 6.39, 2.12], [10.23, 8.5, 4.16], [0.61, 8.69, 1.22], [6.63, 6.8, 6.71], [10.36, 7.34, 9.39], [7.35, 3.62, 4.68], [9.77, 10.44, 9.72], [6.27, 4.28, 6.98], [8.11, 6.13, 4.37], [8.6, 9.32, 2.07], [1.08, 5.69, 1.79], [3.82, 9.83, 7.63], [5.28, 5.81, 4.72], [10.14, 3.9, 2.98], [8.8, 2.54, 9.92], [4.88, 0.12, 10.03], [0.8, 3.57, 10.08], [9.7, 6.45, 6.86], [1.26, 0.95, 0.84], [9.53, 5.12, 0.09], [5.21, 0.65, 3.11], [1.58, 7.58, 7.44], [5.52, 3.38, 2.8], [3.44, 4.67, 6.2], [10.11, 1.29, 4.86], [4.11, 6.03, 8.14], [9.61, 1.35, 2.02], [9.42, 6.84, 2.23], [6.07, 5.7, 9.92], [4.02, 7.16, 10.45], [2.25, 9.16, 9.67], [8.57, 8.65, 8.44], [4.08, 7.39, 6.19], [9.48, 3.59, 6.04], [7.24, 0.31, 9.06], [2.82, 7.78, 3.33], [3.18, 4.51, 3.65], [7.77, 4.59, 1.69], [1.99, 5.65, 9.51], [10.38, 1.57, 7.68], [3.42, 9.94, 1.83], [3.63, 4.59, 0.81], [6.67, 9.81, 6.8], [3.74, 3.85, 8.94], [7.0, 0.87, 1.21], [9.72, 9.5, 6.47], [1.2, 6.06, 4.38], [8.31, 5.27, 8.46], [7.62, 7.59, 0.06], [1.29, 3.25, 4.71], [2.4, 2.12, 6.49], [5.84, 9.0, 1.43], [7.67, 1.71, 6.62], [1.79, 3.33, 1.94], [7.61, 1.24, 3.91]], "Ti": [[3.42, 0.03, 3.62], [10.37, 7.96, 7.51], [5.21, 0.08, 1.33], [1.96, 9.85, 0.69], [5.58, 10.19, 8.32], [3.75, 3.28, 2.17], [5.71, 7.38, 0.68], [0.34, 10.16, 5.07], [8.57, 7.96, 3.48]]}}, "density": {"method": "The volume that VASP's r²SCAN+rVV10 gave after the learned potential's quench.", "known_error": "It was 4% from the measured density (root mean square) in 45 oxide glasses and dense films.", "g_per_cm3": 6.17}, "thermal_conductivity": {"method": "Calculated by the harmonic theory of Allen and Feldman, in r²SCAN+rVV10 without spin, by our plane-wave PAW DFT code. That relaxed the cell's atoms again at its volume, to 0.003 eV/Å, and found its force constants by perturbation theory, at 500 eV and Γ. They were interpolated to 4×4×4 wavevectors, with the long-ranged forces of the Born charges. A mode's diffusivity sums its couplings to the others by the heat flux, and we gave that sum's delta function a Gaussian's standard deviation of 1.3 meV, which is four spacings of the lower half of the modes. The modes have Bose–Einstein statistics, and the structure is frozen at every temperature. Anharmonicity, the long free paths of sound waves, any electrons' heat and a film's interfaces are left out.", "known_error": "It usually reads low, and it failed its check on films. For about 55 bulk oxide glasses at room temperature, it gave a median 0.8 of the measured value, and 0.65 to 1.1 for eight in ten. About a quarter of those were measured as diffusivities, which we multiplied by our own heat capacities. For 19 oxide and nitride films the median was 0.8 too, but that range was 0.5 to 1.6, and it predicted the changes between one laboratory's films no better than assuming none. In–Zn and In–Ga–Zn oxides read 0.45 to 0.75, and no oxide of Hf or Zr could be checked. Other temperatures are nearly unchecked, and the cold values can be much lower still, as Si₃N₄'s was at 100 K.", "at_300_k_w_per_m_k": 0.969, "along_x_y_and_z_at_300_k_w_per_m_k": [1.05, 0.9, 0.961], "by_temperature_w_per_m_k": {"100 K": 0.39, "150 K": 0.595, "200 K": 0.758, "250 K": 0.88, "300 K": 0.969, "400 K": 1.09, "500 K": 1.15, "600 K": 1.19}}, "dielectric_response": {"method": "Perturbation theory in r²SCAN+rVV10 by our DFT code, on a shifted 2×2×2 mesh, with the ions' part from the harmonic modes at Γ. One soft mode can dominate that part in a cell.", "known_error": "These weren't themselves checked against measurements. In 356 oxide cells both constants were a median 2% above those of a method in VASP, whose static constant erred by about 25% against measured oxides. That one was 1.6 to 1.8 times too high for five of nine films with much La or Zr, and only 0.4 to 0.6 of the four highest measured constants, those of Nb₂O₅, SrTa₂O₆, LaLuO₃ and a bismuth borate.", "electronic_dielectric_constant": 4.15, "static_dielectric_constant": 18.4, "mean_born_charges_e": {"Al": 3.1, "Hf": 5.07, "O": -2.35, "Ti": 4.76}}, "run_times": ["r²SCAN+rVV10 relaxation, perturbation theory with a field and Allen–Feldman sums in our DFT code (104 atoms): 636 s on 16 vCPUs (AMD EPYC)."]}